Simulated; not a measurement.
{"formula": "Y3AgGa3Ge2", "space_group": "P-62m", "property": "electric field gradients and quadrupole couplings", "method": {"name": "r²SCAN", "program": "dft", "known_error": "In our tests on 74 crystals, 83 quadrupole couplings of various elements lay typically 10% from the measured ones, and within 25% four times in five, though small ones can be far off."}, "notes": ["The gradients are for atoms at rest. Vzz is the tensor's principal value of largest size. A coupling is the size of eQVzz/h, for the isotope's tabulated quadrupole moment Q (Stone, IAEA, INDC(NDS)-0833, 2021)."], "caution": "Some of these results are doubtful; see the notes after them.", "structure": {"cell": {"a": 7.078, "c": 4.234}, "sites": [["Y", "3f", 0.4108, 0, 0], ["Ag", "1a", 0, 0, 0], ["Ga", "3g", 0.7559, 0, 0.5], ["Ge", "2d", "1/3", "2/3", 0.5]], "relaxed_in": "r²SCAN", "starting_structure": "a calculated one from the Alexandria database"}, "values": {"sites": {"Y": {"Vzz_1e21_V_per_m2": 2.54, "asymmetry": 0.59}, "Ag": {"Vzz_1e21_V_per_m2": -5.45, "asymmetry": 0.0}, "Ga": {"Vzz_1e21_V_per_m2": -4.74, "asymmetry": 0.22, "Vzz_axis": "along c", "isotope": "69Ga", "quadrupole_coupling_size_MHz": 19.6, "highest_NQR_line_MHz": 9.89}, "Ge": {"Vzz_1e21_V_per_m2": -11.5, "asymmetry": 0.0, "isotope": "73Ge", "quadrupole_coupling_size_MHz": 54.3, "highest_NQR_line_MHz": 9.05}}}, "ground_state": {"method": "r²SCAN", "program": "dft", "energy_above_hull_meV_per_atom": 80, "magnetic_order": "none"}, "notes_on_the_results": {"notes": ["By Löwdin's projections, Ga's p orbital along the axis of Vzz holds 0.92 electrons, and the two across it 0.70 each on average. These counts move charge from anions to cations, so they compare only between sites with like neighbours, and to about 0.03 electron. In our tests such counts followed large changes of a gradient, but not always those of about 10%.", "At Y, Ag and Ge, a coarser mesh of k-points may change the gradient by up to a quarter, or by 0.04 × 10²¹ V/m² where it is small."]}, "run_times": {"this_property": ["r²SCAN single point with electric field gradients (9 atoms, 2,736 k-points): 21 s on 16 vCPUs (AMD EPYC).", "r²SCAN single point with electric field gradients (9 atoms, 1,215 k-points): 37 s on 4 vCPUs (AMD EPYC).", "r²SCAN single point (9 atoms, 588 k-points): 30 s on 4 vCPUs (AMD EPYC).", "Together these used 10 vCPU-minutes."]}}